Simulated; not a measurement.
{"property": "XPS core-level shifts at a defect", "host": "wurtzite ZnO", "formula": "ZnO", "space_group": "P6_3mc", "defect": "N on a site of O next to a vacancy of O", "symbol": "N_O–v_O(+1)", "charge": 1, "series": ["Core-level shifts of N in wurtzite ZnO", "Core-level shifts of the host's atoms around a guest on a site of O next to a vacancy of O in wurtzite ZnO"], "method": "Every value is calculated by DFT, and not measured, in the plane-wave PAW program VASP 6.6.1. The cell has 140 sites, on a lattice from r²SCAN in our DFT code, with one mean-value k-point, a cutoff of 410 eV, a finer grid for the density than usual and the PAW files N, O and Zn. The start is the lowest state of this charge in an earlier search of many sites, shapes and spins, in r²SCAN and HSE06. Its relaxation is in the meta-GGA r²SCAN, as a closed shell. That state's bonds, charges and core levels are used to choose at most three atoms, within 5.5 Å of the defect. On that structure, r²SCAN, the screened hybrid HSE06 and the GGA PBEsol give each one's binding energy as the difference of two total energies (ΔSCF), without and with a whole core hole. Its electron leaves the cell, the valence electrons relax, and the atoms and the other core electrons are held. The hole has no spin, and there is no spin–orbit coupling. Such an energy holds a constant of the PAW file, so only its shift is given, from a reference in the same supercell. Our own code aligns each cell with the perfect one by its far atoms' core levels, and takes out the potential of a charged defect's images, as Kumagai and Oba's point charges (Phys. Rev. B 89, 195205) in the crystal's calculated static permittivity. Bader charges are from critic2, with the smooth valence density summed in the whole density's basins, so they can differ from all-electron ones. The warm-ups start from neutral atoms' density, which in a charged cell draws a harmless warning from VASP's mixer (BRMIX).", "definitions": "A positive shift is to a higher binding energy. It's that between two peaks of one sample, with one Fermi level, in the limit of few defects. A defect that moves the Fermi level also moves all the peaks together, which isn't counted. A charged defect's own potential is counted, with no screening by free carriers or by a nearby defect of the other sign. The initial-state part is from the Kohn–Sham core level in the ground state, and the screening part is the rest, which is negative where the electrons screen the hole better than at the reference. The final state is the one that an SCF with a closed shell reached, and there are no satellites, widths or intensities. Few atoms lie beside a dilute defect, so a shift doesn't show that its peak could be seen. A small v is a vacancy.", "lab_check": "This method missed its lab check, whose mark was a mean miss of 25%. On 36 shifts of a host's atom with one or two known bonds changed, r²SCAN's mean miss was 0.63 eV, or 56% of the measured shifts' mean size (59% in HSE06 and 52% in PBEsol). Of the 34 that were measured at 0.3 eV or more, it gave 33 the right sign and 1 almost no shift, but it gave the smaller shift of Si–H in silicon the wrong sign. All are lines of O, C, Si, Ge or As, so no metal's line was checked, and none was measured at a lone defect in a bulk crystal. They are of the same bond at a surface, at an interface or in a film, where its strain, screening and charge differ. Our shift was too large in 13 of the 14 where our defect was charged (mostly O–H), and too small in 15 of the 22 where it was neutral. On 6 shifts between two forms of a guest, mostly in heavily doped or implanted samples, r²SCAN's mean miss was 2.55 eV (89%), with every sign right. Most of that miss is from two shifts in SiO₂ between forms of opposite charge, which it made about 2.5 times too large.", "known_error": "In our tests in r²SCAN, a cell about twice as large moved 35 shifts at 16 charged defects by a mean 0.02 eV (1.5% of their mean size) and at most 0.08, and 12 shifts at 6 neutral ones by a mean 0.04 eV (6%) and at most 0.15, at a deep defect in silicon. A cutoff of 600 eV with harder PAW files for the light elements moved 20 shifts by a mean 0.01 eV (0.7%). Like atoms' core levels in the perfect cells differ by up to 0.04 eV, and mostly by under 0.01, so a shift of under 0.1 eV means little. Searching 61 defects again, with three times the random moves, found a lower state at 7 of their 183 stable charges (4%).", "lines": [{"line": "N 1s", "atom": "N1", "which": "the defect's own N", "neighbours_in_r²SCAN": "4 Zn at 1.86 to 1.93 Å", "Bader_charge_in_r²SCAN_e": -1.46, "against": "the line of N_O(-1) in the same crystal", "shift_eV": {"r²SCAN": 1.08, "HSE06": 1.13, "PBEsol": 1.02}, "agreement_between_methods": "The three methods agree on the sign. They span 0.11 eV, or 10% of their mean size.", "parts_in_r²SCAN_eV": {"initial_state": 1.13, "screening": -0.05}, "alignment_and_images_included_in_r²SCAN_eV": 0.67, "reference_sites_in_r²SCAN": [{"neighbours": "4 Zn at 1.91 Å", "Bader_charge_e": -1.48}]}, {"line": "Zn 2p", "atom": "Zn2", "which": "the Zn whose bonds the defect changes most, or one of several such, which is on or near a site of its own, 1.9 Å from the nearest part of the defect", "neighbours_in_r²SCAN": "1 N at 1.86 Å and 2 O at 1.93 Å", "Bader_charge_in_r²SCAN_e": 1.08, "against": "the line of Zn in the perfect crystal", "shift_eV": {"r²SCAN": 0.58, "HSE06": 0.6, "PBEsol": 0.59}, "agreement_between_methods": "The three methods agree on the sign. They span 0.02 eV, or 3% of their mean size.", "parts_in_r²SCAN_eV": {"initial_state": 1.14, "screening": -0.56}, "alignment_and_images_included_in_r²SCAN_eV": 0.31, "reference_sites_in_r²SCAN": [{"neighbours": "4 O at 1.97 to 1.98 Å", "Bader_charge_e": 1.27}]}, {"line": "O 1s", "atom": "O16", "which": "of the O at and around the defect, the one with the largest initial-state shift, which is on or near a site of its own, 3.2 Å from the nearest part of the defect", "neighbours_in_r²SCAN": "4 Zn at 1.89 to 2.02 Å", "Bader_charge_in_r²SCAN_e": -1.26, "against": "the line of O in the perfect crystal", "shift_eV": {"r²SCAN": 0.63, "HSE06": 0.68, "PBEsol": 0.6}, "agreement_between_methods": "The three methods agree on the sign. They span 0.08 eV, or 13% of their mean size.", "parts_in_r²SCAN_eV": {"initial_state": 0.68, "screening": -0.05}, "alignment_and_images_included_in_r²SCAN_eV": 0.28, "reference_sites_in_r²SCAN": [{"neighbours": "4 Zn at 1.97 to 1.98 Å", "Bader_charge_e": -1.27}]}], "structure_in_r²SCAN": {"shape": "One N lies on a 4-fold site of O, with 4 Zn at 1.86 to 1.93 Å. A 4-fold site of O is empty, 3.18 Å from the N.", "largest_force_eV_per_Å": 0.03, "triplet_above_the_closed_shell_at_this_structure_and_k_point_eV": 1.67, "nearest_and_most_shifted_atoms": {"columns": "atom, x, y and z (Å from the defect's middle), Bader charge (e), and initial-state shift (eV; N 1s, O 1s and Zn 2p) from its own site in the perfect crystal, or for one of the defect's own atoms from its reference", "rows": ["N1 0.792 -0.463 1.298 -1.46 +1.13", "Zn2 1.134 -0.656 -0.520 +1.08 +1.14", "Zn3 -0.760 0.448 1.917 +1.22 +0.13", "Zn4 0.806 -2.286 1.943 +1.21 +0.07", "Zn5 2.377 0.444 1.936 +1.21 +0.08", "Zn6 -2.751 -0.685 -0.510 +1.19 +1.55", "Zn7 -0.789 2.736 -0.490 +1.20 +1.54", "Zn8 -0.782 0.454 -3.800 +1.21 +1.38", "Zn9 0.806 -0.470 4.508 +1.28 +0.14", "O10 -0.791 2.350 -3.903 -1.26 +0.63", "O11 -0.818 0.483 3.919 -1.27 +0.11", "O12 -2.427 -0.484 -3.913 -1.26 +0.61", "O13 0.842 3.252 -1.299 -1.26 +0.66", "O14 -4.025 0.472 -1.311 -1.26 +0.67", "O15 -2.423 3.259 -1.304 -1.26 +0.66", "O16 -2.387 -2.357 -1.314 -1.26 +0.68"]}, "references": {"N_O(-1)": "One N lies on a 4-fold site of O, with 4 Zn at 1.91 Å."}, "primitive_cell_Å": ["3.2354 0.0000 0.0000", "-1.6177 2.8020 0.0000", "0.0000 0.0000 5.2115"], "supercell_matrix": [[2, 4, -1], [1, -3, -1], [-4, -3, -1]], "nearest_image_Å": 12.4}, "run_times": ["r²SCAN relaxation in VASP, with core levels and a triplet's single point, 2 runs (139 to 140 atoms): 582 to 894 s each on 16 vCPUs (AMD EPYC, Intel Xeon).", "r²SCAN relaxation of the perfect cell in VASP, with core levels (140 atoms): 606 s on 16 vCPUs (AMD EPYC).", "r²SCAN single point in VASP, and its Bader charges in critic2, 3 runs (139 to 140 atoms): 384 to 525 s each on 16 vCPUs (AMD EPYC).", "r²SCAN single points without a core hole and with each, in VASP, from a semilocal warm-up, 4 runs (139 to 140 atoms): 648 to 1,742 s each on 16 vCPUs (AMD EPYC).", "HSE06 single point without a core hole, in VASP, from a semilocal warm-up, 3 runs (139 to 140 atoms): 999 to 1,463 s each on 16 vCPUs (AMD EPYC, Intel Xeon).", "HSE06 single point with a core hole, in VASP, from a semilocal warm-up, 6 runs (139 to 140 atoms): 1,057 to 1,996 s each on 16 vCPUs (AMD EPYC, Intel Xeon).", "PBEsol single points without a core hole and with each, in VASP, from a semilocal warm-up, 4 runs (139 to 140 atoms): 468 to 769 s each on 16 vCPUs (AMD EPYC).", "PBEsol single point without a core hole, in VASP, from a semilocal warm-up (140 atoms): 241 s on 16 vCPUs (AMD EPYC)."]}